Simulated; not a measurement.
{"formula": "BiFe(SeO3)3", "space_group": "P2_12_12_1", "property": "altermagnetism and spin splitting", "method": {"name": "r²SCAN+U (U = 2.5 eV on Fe)", "program": "dft", "known_error": "Its classing of a given order agreed with a second analysis for all 137 antiferromagnets in our tests, and r²SCAN overstated the largest splitting by 40% in the one metal that we set against photoemission (Yang et al., arXiv:2405.12575)."}, "notes": ["The remaining notes are on the crystal's structure and ground state.", "In our tests on oxides, the gap in r²SCAN with a U missed measured ones by 0.5 eV on average, and was about as often too wide as too narrow.", "r²SCAN+U can choose the wrong magnetic order, or give one to a crystal that really has none."], "values": {"is_altermagnet": true, "largest_spin_moment_within_a_sphere_μB": 4.01, "wave_type": "d", "mean_splitting_in_the_top_1_eV_of_filled_states_eV": 0.013, "mean_splitting_in_the_bottom_1_eV_of_empty_states_eV": 0.006, "largest_splitting_in_those_filled_states_eV": 0.106, "is_clearly_below_other_sorts_of_order": true, "best_other_order_less_best_altermagnet_meV_per_magnetic_atom": 2.7}, "structure": {"cell": {"a": 7.634, "b": 8.765, "c": 12.76}, "sites": [["Bi", "4a", 0.2158, 0.2091, 0.4701], ["Fe", "4a", 0.2473, 0.7758, 0.6705], ["Se", "4a", 0.0649, 0.4488, 0.6754], ["Se", "4a", 0.0748, 0.9014, 0.2226], ["Se", "4a", 0.0912, 0.4091, 0.9567], ["O", "4a", 0.0355, 0.6393, 0.6703], ["O", "4a", 0.0462, 0.3974, 0.5445], ["O", "4a", 0.0572, 0.0754, 0.1657], ["O", "4a", 0.0839, 0.6066, 0.9559], ["O", "4a", 0.1228, 0.3787, 0.0859], ["O", "4a", 0.1304, 0.8898, 0.5526], ["O", "4a", 0.1369, 0.338, 0.2973], ["O", "4a", 0.144, 0.8976, 0.7904], ["O", "4a", 0.1786, 0.7918, 0.1314]], "relaxed_in": "r²SCAN+U (U = 2.5 eV on Fe)", "starting_structure": "a calculated one from the Materials Project"}, "ground_state": {"method": "r²SCAN+U", "program": "dft", "energy_above_hull_meV_per_atom": 0, "magnetic_order": "antiferromagnetic"}, "notes_on_the_results": {"notes": ["In the calculated order, spins are opposed in all of the Fe–Fe pairs at 5.81 Å and in all at 6.13 Å. The real crystal's pattern can be another.", "It is an altermagnet, of d-wave type. No translation or inversion takes one spin's atoms to the other's, but a twofold screw rotation does. So the two spins' bands are split, with a sign that changes across two surfaces through Γ. Of the orders that were searched, the best that isn't an altermagnet lies 6.2 meV per Fe higher. That compares the best order of each sort on the structure and k-points of the search's rougher runs, and so leaves out what each gains by relaxing. An order that alternates from cell to cell is no altermagnet. For each of the 7 distinct ways to double the cell, the one that is most like this order was also run, with no atom moved from this order's own relaxed structure. The lowest of those, which alternates across the (001) planes, lies 2.7 meV per Fe higher. The energy that is given for the best other order counts the lowest of the doubled cells too.", "The splittings leave out spin–orbit coupling, and are between each band and the same band of the other spin at its k-point. A mean splitting is over a mesh of 251 k-points that is skewed to keep off the planes where symmetry allows no splitting. The largest splitting found in the top 1 eV of the filled states is 0.11 eV, between −0.35 and −0.25 eV from the valence top, at a point near k = (0.2, 0.22, 0.09). Bands are paired in order of energy, which understates a splitting where they cross. Here k is in the reciprocal axes of the conventional cell."]}, "run_times": {"this_property": ["r²SCAN+U single point with band energies (56 atoms, 48 k-points, bands at 125 k-points, spin-polarised): 7.0 min on 16 vCPUs (AMD EPYC).", "r²SCAN+U single point, 8 runs (spin-polarised): from 86 s (56 atoms, 32 k-points) to 2.6 min (112 atoms, 16 k-points) on 16 vCPUs (AMD EPYC), summing to 17 min.", "Together these used 6.3 vCPU-hours."]}}